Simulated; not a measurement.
{"formula": "La2Ir3PdSn4", "space_group": "P-4m2", "property": "Mössbauer parameters", "of": {"nucleus": "193Ir"}, "method": {"name": "r²SCAN", "program": "dft", "known_error": "These runs use's own PAW data, which differ from the ground state's."}, "notes": ["Spin–orbit coupling is left out, which can move the gradients at and beside Ir and Sn. In our tests it moved some heavy elements' by next to nothing, and Bi's in Bi₂Se₃ by over half.", "Where the asymmetry is near 1, the signs and Vzz's axis say little."], "caution": "Some of these results are doubtful; see the notes after them.", "values": {"sites": {"Ir1": {"isomer_shift_mm_per_s": -0.29, "quadrupole_splitting_mm_per_s": -0.47, "Vzz_1e21_V_per_m2": -3.07, "asymmetry": 0, "Vzz_axis": "along c"}, "Ir2": {"isomer_shift_mm_per_s": 0.25, "quadrupole_splitting_mm_per_s": 0.39, "Vzz_1e21_V_per_m2": 2.2, "asymmetry": 0.95, "Vzz_axis": "at right angles to c"}}, "mean_isomer_shift_mm_per_s": 0.07}, "structure": {"cell": {"a": 4.562, "c": 10.675}, "sites": [["La", "2g", 0, 0.5, 0.2521], ["Ir", "1a", 0, 0, 0], ["Ir", "2g", 0, 0.5, 0.6308], ["Pd", "1b", 0.5, 0.5, 0], ["Sn", "1c", 0.5, 0.5, 0.5], ["Sn", "1d", 0, 0, 0.5], ["Sn", "2g", 0, 0.5, 0.8728]], "relaxed_in": "r²SCAN", "starting_structure": "a calculated one from the Alexandria database"}, "ground_state": {"method": "r²SCAN", "program": "dft", "energy_above_hull_meV_per_atom": 14, "magnetic_order": "none"}, "notes_on_the_results": {"notes": ["The parameters are for atoms at rest. Velocities are for the γ ray of 73 keV. The splitting has the sign of eQVzz, for the ground level's tabulated quadrupole moment Q of +751 mb (Stone, IAEA, INDC(NDS)-0833, 2021). A site's number counts its element's sites in the structure's order.", "At Ir2, a coarser mesh of k-points changes the quadrupole splitting by 0.04 mm/s.", "By Löwdin's projections in the DFT code, Ir1's d orbitals hold 8.22 electrons, and dxy + dx²−y² − (dxz + dyz)/2 − dz² is −0.15, with z along the axis of Vzz; Ir2's d orbitals hold 8.23 electrons, and dxy + dx²−y² − (dxz + dyz)/2 − dz² is +0.02, with z along the axis of Vzz. These counts move charge from anions to cations, so they compare only between sites with like neighbours, and to about 0.03 electron. A positive imbalance makes Vzz more positive, but uneven p orbitals, which aren't counted, often outweigh it.", "The isomer shift is against Ir metal, from the density at the nucleus by a straight line that is fitted to the measured shifts of 7 sites. So few sites make the known error itself unsure, and five of them are complex ions, which we calculated in salts of our own choice."]}, "run_times": {"this_property": ["r²SCAN single point with electric field gradients (10 atoms, 1,800 k-points): 2.4 min on 4 vCPUs (Intel Xeon).", "r²SCAN single point with electric field gradients on a coarser k-mesh as a check (10 atoms, 784 k-points): 1.9 min on 4 vCPUs (Intel Xeon).", "r²SCAN single point (10 atoms, 384 k-points): 51 s on 4 vCPUs (AMD EPYC).", "Together these used 21 vCPU-minutes."]}}